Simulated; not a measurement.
{"material": "amorphous Nd₂O₃ on Si", "family": "amorphous insulators on silicon, germanium and other cubic channels", "design": {"channel": "Si", "host": "Nd", "guest": null, "share": 0.5, "nitrogen": 0}, "what": "one periodic stack of amorphous Nd₂O₃ and Si(001), with two interfaces", "formula": "Nd42O79Si88", "method": "A stack is periodic, with two abrupt interfaces on Si(001), and has no native oxide, interlayer, hydrogen or fixed charge. The insulator has just enough extra anions to take the electrons of the faces' cut bonds. The insulator was melted and quenched between the faces by the learned potential PET-MAD, with every mass set to 25 u, under restraints that keep the channel whole, its back bonds free of anions, the anions apart and the film unpolarised. Then r²SCAN relaxed it for up to about eight steps at one k-point, with the channel's inner planes held, and lined up the two sides by the potentials at their atoms. The insulator's edges are medians over 6 cells of the glass alone, which PET-MAD quenched and r²SCAN relaxed. They are from PBE0 with 1/ε∞ of exact exchange, in one snapshot of PET-MAD's zero-point and 300 K vibrations. The channel's edges are HSE06's at r²SCAN's lattice, with the valence edge raised as spin–orbit coupling raises r²SCAN's. The code is our DFT code, but for the channel's lattice and spin–orbit shift and the glass's ε∞, which are VASP's.", "check_against_measurements": {"summary": "This method failed its check, against internal photoemission from one group on 12 channels and photoemission from seven groups on silicon. Between channels, a change in the insulator's conduction edge over the channel's valence edge was 0.68 eV off (root mean square), where 0.5 was allowed and predicting no change gives 0.70. A change of insulator was 0.69 eV off for electrons, against 0.64, and 0.87 for holes, against 0.92. Without silica, both were about twice as far off as predicting no change. Against internal photoemission, the conduction edges of insulators other than silica lay 0.5 eV too low on silicon, on average, and 0.5 eV too high on germanium. Barriers for holes were 0.7 eV too high on average, and Al₂O₃'s and HfO₂'s on silicon 0.9 to 2.3 eV too high. Nine of the alloy channels weren't compared, SiGe among them. The channel's gap, which the barrier for electrons subtracts, is unchecked, as are the density, the permittivity and the bonds.", "properties": {}}, "known_limit": "Where our DFT code holds a lanthanide's 4f shell in the core, it uses pslibrary's PAW files with an added f projector. That projector was set by agreement with VASP, so a repeat in VASP isn't wholly independent.", "caveats": ["The potential feels no long-range field, and it sets where the ions near the interface end up, and so the interface's dipole. Melting eight pairs again in r²SCAN moved their mean barriers by up to 0.7 eV, and the standard errors leave that out.", "A stack has a gap if r²SCAN gives it over 0.3 eV at its one k-point. The others are averaged in, and the mean is unsound if they are the majority.", "The learned potential treated Nd as La. DFT has Nd with its 4f shell in the core, so the edges leave out any 4f levels.", "By our own rule, a cell is partly crystallised if its cations' strongest Bragg peak is over half a perfect crystal's. Glassy ones have 0.15 to 0.4 of it, and some lie between.", "The hybrid's gaps of these glasses can miss those of real films by about 2 eV either way. Silica's is 9.9 eV against a measured 8.9 (Afanas'ev and Stesmans, 2000)."], "this_stack": {"electron_barrier_ev": 1.29, "hole_barrier_ev": 2.546, "r2scan_gap_at_one_k_point_ev": 1.247}, "mean_of_all_stacks": {"electron_barrier_ev": 1.434, "hole_barrier_ev": 2.401, "percent_with_a_gap": 100.0}, "partly_crystallised": false, "strongest_bragg_peak_of_the_cations": 0.314, "mean_atom_of_the_channel_faces": {"bonds_to_insulator_anions": 2.0, "bonds_to_insulator_cations": 0.0, "bonds_along_the_face": 0.0, "share_with_under_four_bonds": 0.0}, "largest_force_left_ev_angstrom": 0.223, "quench_ps": 14.1, "structure_from_learned_potential": {"lattice_angstrom": [[10.88, 0.0, 0.0], [0.0, 10.88, 0.0], [0.0, 0.0, 32.984]], "sites_fractional": [["Si", 0.9819, 0.9697, 0.4146], ["Si", 0.2769, 0.2697, 0.4086], ["Si", 0.0175, 0.5247, 0.4112], ["Si", 0.2327, 0.7233, 0.4165], ["Si", 0.5263, 0.0147, 0.4105], ["Si", 0.7234, 0.2307, 0.4113], ["Si", 0.4891, 0.4746, 0.4156], ["Si", 0.7725, 0.7662, 0.4091], ["Si", 0.1274, 0.3785, 0.3706], ["Si", 0.3799, 0.1214, 0.3706], ["Si", 0.1287, 0.8687, 0.3739], ["Si", 0.3803, 0.6227, 0.3754], ["Si", 0.6234, 0.374, 0.3704], ["Si", 0.8775, 0.1221, 0.3729], ["Si", 0.6296, 0.8739, 0.3694], ["Si", 0.8796, 0.6265, 0.369], ["Si", 0.0003, 0.25, 0.3309], ["Si", 0.2487, 0.9978, 0.3312], ["Si", 0.0039, 0.7528, 0.3292], ["Si", 0.2547, 0.5042, 0.3304], ["Si", 0.5, 0.2493, 0.3289], ["Si", 0.7525, 0.0016, 0.3293], ["Si", 0.4987, 0.7481, 0.3311], ["Si", 0.7504, 0.4996, 0.3301], ["Si", 0.125, 0.125, 0.2886], ["Si", 0.375, 0.375, 0.2886], ["Si", 0.125, 0.625, 0.2886], ["Si", 0.375, 0.875, 0.2886], ["Si", 0.625, 0.125, 0.2886], ["Si", 0.875, 0.375, 0.2886], ["Si", 0.625, 0.625, 0.2886], ["Si", 0.875, 0.875, 0.2886], ["Si", 0.0, 0.0, 0.2474], ["Si", 0.25, 0.25, 0.2474], ["Si", 0.0, 0.5, 0.2474], ["Si", 0.25, 0.75, 0.2474], ["Si", 0.5, 0.0, 0.2474], ["Si", 0.75, 0.25, 0.2474], ["Si", 0.5, 0.5, 0.2474], ["Si", 0.75, 0.75, 0.2474], ["Si", 0.125, 0.375, 0.2062], ["Si", 0.375, 0.125, 0.2062], ["Si", 0.125, 0.875, 0.2062], ["Si", 0.375, 0.625, 0.2062], ["Si", 0.625, 0.375, 0.2062], ["Si", 0.875, 0.125, 0.2062], ["Si", 0.625, 0.875, 0.2062], ["Si", 0.875, 0.625, 0.2062], ["Si", 0.0, 0.25, 0.1649], ["Si", 0.25, 0.0, 0.1649], ["Si", 0.0, 0.75, 0.1649], ["Si", 0.25, 0.5, 0.1649], ["Si", 0.5, 0.25, 0.1649], ["Si", 0.75, 0.0, 0.1649], ["Si", 0.5, 0.75, 0.1649], ["Si", 0.75, 0.5, 0.1649], ["Si", 0.125, 0.125, 0.1237], ["Si", 0.375, 0.375, 0.1237], ["Si", 0.125, 0.625, 0.1237], ["Si", 0.375, 0.875, 0.1237], ["Si", 0.625, 0.125, 0.1237], ["Si", 0.875, 0.375, 0.1237], ["Si", 0.625, 0.625, 0.1237], ["Si", 0.875, 0.875, 0.1237], ["Si", 0.0008, 0.0026, 0.0817], ["Si", 0.2495, 0.2488, 0.0821], ["Si", 0.9971, 0.5079, 0.0822], ["Si", 0.2476, 0.7498, 0.0822], ["Si", 0.5006, 0.0014, 0.0796], ["Si", 0.7495, 0.2503, 0.081], ["Si", 0.5031, 0.4999, 0.0817], ["Si", 0.7439, 0.7543, 0.0803], ["Si", 0.1303, 0.3853, 0.0436], ["Si", 0.3721, 0.1275, 0.0378], ["Si", 0.1232, 0.875, 0.04], ["Si", 0.3788, 0.629, 0.0415], ["Si", 0.6259, 0.3761, 0.0382], ["Si", 0.8825, 0.1322, 0.0395], ["Si", 0.6285, 0.8832, 0.0346], ["Si", 0.8694, 0.6301, 0.039], ["Si", 0.9923, 0.2856, 0.002], ["Si", 0.2665, 0.9796, 0.9982], ["Si", 0.9676, 0.7809, 0.9988], ["Si", 0.2734, 0.4837, 0.0016], ["Si", 0.4792, 0.2709, 0.9971], ["Si", 0.7757, 0.002, 0.9942], ["Si", 0.4807, 0.7651, 0.9965], ["Si", 0.7693, 0.4855, 0.996], ["O", 0.7739, 0.3963, 0.5426], ["Nd", 0.8546, 0.6808, 0.5893], ["O", 0.877, 0.3604, 0.7843], ["O", 0.1212, 0.3497, 0.6285], ["O", 0.2189, 0.5358, 0.9592], ["O", 0.3173, 0.6664, 0.7925], ["Nd", 0.5152, 0.7508, 0.5956], ["O", 0.8709, 0.8877, 0.9839], ["O", 0.7404, 0.8032, 0.8849], ["O", 0.4314, 0.1173, 0.8617], ["Nd", 0.5347, 0.7799, 0.883], ["O", 0.3707, 0.9324, 0.761], ["Nd", 0.8883, 0.6538, 0.9], ["O", 0.9637, 0.141, 0.5952], ["O", 0.8662, 0.4828, 0.6158], ["Nd", 0.8757, 0.2637, 0.915], ["Nd", 0.5043, 0.3214, 0.7109], ["O", 0.6264, 0.1218, 0.4245], ["Nd", 0.3688, 0.4718, 0.8165], ["Nd", 0.1524, 0.9773, 0.7524], ["Nd", 0.6581, 0.3788, 0.6125], ["O", 0.5543, 0.5644, 0.6299], ["O", 0.728, 0.8166, 0.7595], ["O", 0.2756, 0.7644, 0.4612], ["O", 0.5425, 0.5848, 0.8574], ["O", 0.9515, 0.4681, 0.4511], ["O", 0.2213, 0.2193, 0.4514], ["O", 0.1403, 0.6216, 0.6524], ["O", 0.7695, 0.7638, 0.6539], ["Nd", 0.4086, 0.9652, 0.687], ["O", 0.3142, 0.6768, 0.5856], ["O", 0.0771, 0.7717, 0.7595], ["O", 0.3783, 0.3719, 0.4257], ["O", 0.0145, 0.7247, 0.9558], ["O", 0.4531, 0.3012, 0.6308], ["O", 0.999, 0.276, 0.7037], ["Nd", 0.2426, 0.0716, 0.8866], ["Nd", 0.6548, 0.6086, 0.6952], ["Nd", 0.2432, 0.6682, 0.7176], ["O", 0.6808, 0.6977, 0.5446], ["O", 0.2096, 0.9956, 0.9533], ["O", 0.1472, 0.0079, 0.8252], ["Nd", 0.7247, 0.1961, 0.5261], ["O", 0.6522, 0.3246, 0.8808], ["Nd", 0.6116, 0.1238, 0.8957], ["O", 0.2927, 0.1352, 0.535], ["O", 0.1488, 0.4096, 0.8118], ["O", 0.4883, 0.7012, 0.9511], ["Nd", 0.0032, 0.3736, 0.5682], ["Nd", 0.17, 0.8202, 0.6184], ["O", 0.4724, 0.746, 0.7055], ["Nd", 0.9812, 0.5544, 0.7869], ["Nd", 0.9871, 0.1989, 0.82], ["Nd", 0.5156, 0.7604, 0.7744], ["O", 0.3866, 0.2947, 0.7743], ["O", 0.678, 0.1649, 0.5955], ["Nd", 0.1948, 0.3265, 0.7414], ["O", 0.9661, 0.2223, 0.5153], ["Nd", 0.0054, 0.0115, 0.5415], ["O", 0.7904, 0.9842, 0.5327], ["O", 0.3499, 0.4138, 0.8831], ["Nd", 0.3109, 0.9587, 0.4977], ["Nd", 0.1452, 0.4243, 0.8976], ["O", 0.5722, 0.5261, 0.763], ["Nd", 0.5258, 0.4558, 0.92], ["Nd", 0.2253, 0.7462, 0.9397], ["Nd", 0.8125, 0.1937, 0.7277], ["Nd", 0.0005, 0.2467, 0.4518], ["Nd", 0.3035, 0.4709, 0.626], ["O", 0.5482, 0.941, 0.6265], ["O", 0.7274, 0.5295, 0.9509], ["O", 0.0503, 0.2579, 0.9579], ["Nd", 0.8038, 0.9052, 0.824], ["O", 0.7018, 0.3763, 0.6845], ["O", 0.7714, 0.2863, 0.4544], ["O", 0.7426, 0.0742, 0.9527], ["O", 0.8824, 0.0338, 0.6806], ["O", 0.9261, 0.0462, 0.7702], ["O", 0.4776, 0.9034, 0.5391], ["Nd", 0.3508, 0.3161, 0.507], ["O", 0.996, 0.593, 0.5436], ["O", 0.2232, 0.4385, 0.5457], ["O", 0.1026, 0.5152, 0.7339], ["O", 0.2734, 0.0178, 0.6242], ["O", 0.8623, 0.6068, 0.7221], ["O", 0.3256, 0.4479, 0.698], ["O", 0.8693, 0.8739, 0.4247], ["O", 0.2308, 0.1308, 0.7109], ["O", 0.8224, 0.1228, 0.8591], ["O", 0.375, 0.8738, 0.9874], ["O", 0.5351, 0.1128, 0.7149], ["Nd", 0.4823, 0.0989, 0.7902], ["O", 0.3077, 0.8464, 0.883], ["Nd", 0.4468, 0.1126, 0.5908], ["Nd", 0.7788, 0.9936, 0.6223], ["O", 0.964, 0.8679, 0.5974], ["O", 0.1254, 0.6187, 0.4273], ["O", 0.584, 0.9157, 0.8263], ["O", 0.0311, 0.0246, 0.4572], ["O", 0.7208, 0.7091, 0.4511], ["Nd", 0.8857, 0.8245, 0.7163], ["Nd", 0.6878, 0.4065, 0.8125], ["Nd", 0.9763, 0.4771, 0.6764], ["O", 0.649, 0.2374, 0.7778], ["O", 0.1665, 0.8577, 0.5391], ["O", 0.9214, 0.4435, 0.8793], ["O", 0.5257, 0.259, 0.5352], ["O", 0.2019, 0.8636, 0.6888], ["O", 0.0792, 0.2191, 0.8802], ["Nd", 0.0925, 0.145, 0.6521], ["O", 0.8749, 0.3772, 0.9864], ["O", 0.5247, 0.238, 0.9514], ["Nd", 0.1671, 0.7782, 0.8313], ["O", 0.3814, 0.3859, 0.9856], ["Nd", 0.7492, 0.5167, 0.4874], ["Nd", 0.188, 0.6464, 0.5242], ["Nd", 0.6491, 0.8621, 0.5004], ["O", 0.4872, 0.9524, 0.4529], ["O", 0.9402, 0.7307, 0.8342], ["O", 0.131, 0.6422, 0.8846], ["O", 0.5481, 0.4995, 0.4596]]}, "structure_after_r2scan": {"lattice_angstrom": [[10.88, 0.0, 0.0], [0.0, 10.88, 0.0], [0.0, 0.0, 32.984]], "sites_fractional": [["Si", 0.9812, 0.9704, 0.4168], ["Si", 0.2756, 0.2762, 0.411], ["Si", 0.0183, 0.5201, 0.4121], ["Si", 0.2299, 0.7207, 0.4198], ["Si", 0.5268, 0.0097, 0.4145], ["Si", 0.7212, 0.2276, 0.413], ["Si", 0.491, 0.4713, 0.4165], ["Si", 0.773, 0.7633, 0.4139], ["Si", 0.1288, 0.3783, 0.3706], ["Si", 0.3785, 0.1207, 0.3743], ["Si", 0.128, 0.8678, 0.3761], ["Si", 0.3797, 0.6225, 0.3776], ["Si", 0.6215, 0.3691, 0.3707], ["Si", 0.877, 0.1216, 0.374], ["Si", 0.6292, 0.8701, 0.3723], ["Si", 0.8774, 0.6247, 0.3712], ["Si", 0.9999, 0.2492, 0.3311], ["Si", 0.2487, 0.9978, 0.3325], ["Si", 0.0025, 0.7516, 0.3304], ["Si", 0.2556, 0.5056, 0.3308], ["Si", 0.4971, 0.2455, 0.3296], ["Si", 0.7506, 0.999, 0.3306], ["Si", 0.4985, 0.7474, 0.332], ["Si", 0.7494, 0.4981, 0.3308], ["Si", 0.125, 0.125, 0.2886], ["Si", 0.375, 0.375, 0.2886], ["Si", 0.125, 0.625, 0.2886], ["Si", 0.375, 0.875, 0.2886], ["Si", 0.625, 0.125, 0.2886], ["Si", 0.875, 0.375, 0.2886], ["Si", 0.625, 0.625, 0.2886], ["Si", 0.875, 0.875, 0.2886], ["Si", 0.0, 0.0, 0.2474], ["Si", 0.25, 0.25, 0.2474], ["Si", 0.0, 0.5, 0.2474], ["Si", 0.25, 0.75, 0.2474], ["Si", 0.5, 0.0, 0.2474], ["Si", 0.75, 0.25, 0.2474], ["Si", 0.5, 0.5, 0.2474], ["Si", 0.75, 0.75, 0.2474], ["Si", 0.125, 0.375, 0.2062], ["Si", 0.375, 0.125, 0.2062], ["Si", 0.125, 0.875, 0.2062], ["Si", 0.375, 0.625, 0.2062], ["Si", 0.625, 0.375, 0.2062], ["Si", 0.875, 0.125, 0.2062], ["Si", 0.625, 0.875, 0.2062], ["Si", 0.875, 0.625, 0.2062], ["Si", 0.0, 0.25, 0.1649], ["Si", 0.25, 0.0, 0.1649], ["Si", 0.0, 0.75, 0.1649], ["Si", 0.25, 0.5, 0.1649], ["Si", 0.5, 0.25, 0.1649], ["Si", 0.75, 0.0, 0.1649], ["Si", 0.5, 0.75, 0.1649], ["Si", 0.75, 0.5, 0.1649], ["Si", 0.125, 0.125, 0.1237], ["Si", 0.375, 0.375, 0.1237], ["Si", 0.125, 0.625, 0.1237], ["Si", 0.375, 0.875, 0.1237], ["Si", 0.625, 0.125, 0.1237], ["Si", 0.875, 0.375, 0.1237], ["Si", 0.625, 0.625, 0.1237], ["Si", 0.875, 0.875, 0.1237], ["Si", 0.9989, 0.0032, 0.0825], ["Si", 0.249, 0.2491, 0.0815], ["Si", 0.9987, 0.5061, 0.0819], ["Si", 0.2472, 0.7505, 0.082], ["Si", 0.4992, 0.001, 0.0792], ["Si", 0.7473, 0.2515, 0.0822], ["Si", 0.5018, 0.4997, 0.0818], ["Si", 0.744, 0.7534, 0.0802], ["Si", 0.1281, 0.3823, 0.0418], ["Si", 0.371, 0.127, 0.0367], ["Si", 0.1206, 0.8768, 0.0407], ["Si", 0.3749, 0.6253, 0.0414], ["Si", 0.6255, 0.3758, 0.039], ["Si", 0.8757, 0.1306, 0.0416], ["Si", 0.6249, 0.8804, 0.0344], ["Si", 0.8698, 0.6275, 0.0392], ["Si", 0.9843, 0.2773, 0.003], ["Si", 0.2617, 0.978, 0.9974], ["Si", 0.9668, 0.7815, 0.0], ["Si", 0.2715, 0.4827, 0.9993], ["Si", 0.481, 0.2728, 0.9971], ["Si", 0.7716, 0.0018, 0.9955], ["Si", 0.4759, 0.7614, 0.9966], ["Si", 0.7682, 0.4825, 0.9963], ["O", 0.739, 0.3963, 0.5439], ["Nd", 0.8548, 0.6766, 0.5929], ["O", 0.8878, 0.3438, 0.7889], ["O", 0.1205, 0.3453, 0.6295], ["O", 0.2199, 0.5335, 0.9566], ["O", 0.3263, 0.6716, 0.791], ["Nd", 0.5165, 0.7497, 0.601], ["O", 0.8691, 0.8889, 0.9871], ["O", 0.7392, 0.7959, 0.8841], ["O", 0.432, 0.1031, 0.8633], ["Nd", 0.5344, 0.7739, 0.8813], ["O", 0.3669, 0.9347, 0.762], ["Nd", 0.894, 0.6526, 0.8999], ["O", 0.9599, 0.131, 0.5982], ["O", 0.8654, 0.4759, 0.6172], ["Nd", 0.888, 0.2583, 0.9135], ["Nd", 0.5142, 0.3293, 0.7214], ["O", 0.6291, 0.1161, 0.4277], ["Nd", 0.3801, 0.48, 0.8161], ["Nd", 0.1506, 0.964, 0.7533], ["Nd", 0.6597, 0.3756, 0.6159], ["O", 0.5682, 0.5627, 0.6344], ["O", 0.7237, 0.797, 0.7576], ["O", 0.2681, 0.7599, 0.4656], ["O", 0.5462, 0.5813, 0.8578], ["O", 0.9515, 0.4614, 0.4518], ["O", 0.2096, 0.2346, 0.4533], ["O", 0.1378, 0.6205, 0.6537], ["O", 0.7718, 0.764, 0.6566], ["Nd", 0.3997, 0.967, 0.688], ["O", 0.3152, 0.6689, 0.589], ["O", 0.0773, 0.759, 0.7593], ["O", 0.3788, 0.3737, 0.4301], ["O", 0.0144, 0.7291, 0.9568], ["O", 0.4448, 0.3092, 0.6125], ["O", 0.9991, 0.2764, 0.7043], ["Nd", 0.24, 0.0561, 0.8836], ["Nd", 0.6581, 0.6125, 0.6966], ["Nd", 0.2402, 0.6646, 0.717], ["O", 0.6824, 0.7167, 0.5556], ["O", 0.2113, 0.9883, 0.9513], ["O", 0.1357, 0.987, 0.8262], ["Nd", 0.7106, 0.1916, 0.5268], ["O", 0.6565, 0.3215, 0.8805], ["Nd", 0.6135, 0.1264, 0.8968], ["O", 0.2286, 0.1144, 0.5335], ["O", 0.1587, 0.4774, 0.819], ["O", 0.4822, 0.7046, 0.9501], ["Nd", 0.001, 0.3742, 0.5704], ["Nd", 0.1702, 0.8171, 0.6193], ["O", 0.4673, 0.7443, 0.7046], ["Nd", 0.9783, 0.5521, 0.7831], ["Nd", 0.9723, 0.1621, 0.8203], ["Nd", 0.507, 0.7695, 0.7722], ["O", 0.3759, 0.2913, 0.7796], ["O", 0.671, 0.1637, 0.5956], ["Nd", 0.2028, 0.3216, 0.7385], ["O", 0.953, 0.2294, 0.5191], ["Nd", 0.0154, 0.0182, 0.5427], ["O", 0.7898, 0.9902, 0.5336], ["O", 0.3556, 0.418, 0.8816], ["Nd", 0.3192, 0.944, 0.5041], ["Nd", 0.1471, 0.4332, 0.8882], ["O", 0.5714, 0.506, 0.7649], ["Nd", 0.5283, 0.452, 0.9181], ["Nd", 0.2243, 0.7441, 0.9385], ["Nd", 0.8174, 0.1955, 0.7258], ["Nd", 0.9931, 0.2418, 0.4555], ["Nd", 0.3017, 0.4637, 0.6239], ["O", 0.5451, 0.9416, 0.631], ["O", 0.7204, 0.5308, 0.9527], ["O", 0.039, 0.2312, 0.9605], ["Nd", 0.7952, 0.8827, 0.8217], ["O", 0.7035, 0.3586, 0.6875], ["O", 0.7674, 0.2873, 0.4562], ["O", 0.7392, 0.0729, 0.9538], ["O", 0.8767, 0.0339, 0.6814], ["O", 0.9199, 0.0214, 0.7697], ["O", 0.4749, 0.8899, 0.545], ["Nd", 0.3239, 0.2835, 0.5128], ["O", 0.9938, 0.5856, 0.5468], ["O", 0.2187, 0.4313, 0.5489], ["O", 0.1092, 0.5063, 0.7333], ["O", 0.2724, 0.0179, 0.6278], ["O", 0.8653, 0.5998, 0.7199], ["O", 0.3334, 0.4288, 0.6971], ["O", 0.8712, 0.8721, 0.4268], ["O", 0.2135, 0.1232, 0.7138], ["O", 0.8182, 0.1075, 0.8609], ["O", 0.3668, 0.8673, 0.99], ["O", 0.511, 0.1205, 0.7178], ["Nd", 0.4776, 0.0974, 0.791], ["O", 0.3048, 0.8361, 0.8814], ["Nd", 0.4541, 0.1021, 0.5925], ["Nd", 0.7873, 0.994, 0.6206], ["O", 0.9661, 0.8628, 0.5999], ["O", 0.1241, 0.6142, 0.4298], ["O", 0.5806, 0.9063, 0.8239], ["O", 0.0258, 0.0258, 0.46], ["O", 0.7294, 0.7101, 0.4579], ["Nd", 0.8827, 0.8244, 0.7159], ["Nd", 0.6975, 0.3953, 0.8141], ["Nd", 0.9848, 0.475, 0.6761], ["O", 0.6477, 0.2309, 0.7784], ["O", 0.1669, 0.8488, 0.5434], ["O", 0.9208, 0.4457, 0.886], ["O", 0.4968, 0.1748, 0.5256], ["O", 0.199, 0.8587, 0.6907], ["O", 0.082, 0.2192, 0.8767], ["Nd", 0.0912, 0.1447, 0.6531], ["O", 0.8712, 0.3719, 0.986], ["O", 0.5284, 0.2413, 0.9516], ["Nd", 0.1654, 0.7581, 0.8304], ["O", 0.3857, 0.3892, 0.9856], ["Nd", 0.7562, 0.5028, 0.4852], ["Nd", 0.1851, 0.6418, 0.5282], ["Nd", 0.6505, 0.8596, 0.5064], ["O", 0.4901, 0.9433, 0.4566], ["O", 0.9328, 0.713, 0.8314], ["O", 0.116, 0.6511, 0.8878], ["O", 0.5627, 0.5, 0.4581]]}, "definitions": "The barrier for holes is the channel's valence edge less the insulator's, and that for electrons is the insulator's conduction edge less the channel's. By our own rule, the glass's valence edge passes over one filled level for every 20 anions, which in oxides usually puts it 0.2 to 0.7 eV under the highest, and with nitrogen can put it further. Its conduction edge passes over up to as many empty levels that are spread over fewer than ten atoms.", "run_times": ["r²SCAN and HSE06 on the channel's crystal in our DFT code (8 atoms): 26 s on 16 vCPUs (Intel Xeon).", "melt, quench and vibrations of the glass with PET-MAD, 6 runs (95 atoms): 1,860 to 2,078 s each on 4 vCPUs (AMD EPYC).", "r²SCAN relaxation of the glass in our DFT code, 6 runs (95 atoms): 143 to 691 s each on 16 vCPUs (AMD EPYC, Intel Xeon).", "levels of the glass in our DFT code, once with HSE06 and twice with dielectric-dependent PBE0, 6 runs (95 atoms): 255 to 420 s each on 16 vCPUs (AMD EPYC, Intel Xeon).", "melt and quench of the insulator on the channel with PET-MAD, 10 runs (209 atoms): 491 to 1,402 s each on 16 vCPUs (AMD EPYC, Intel Xeon).", "r²SCAN relaxation of the stack in our DFT code, 10 runs (209 atoms): 142 to 438 s each on 16 vCPUs (AMD EPYC, Intel Xeon)."]}